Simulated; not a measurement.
{"formula": "CsTiP2S8", "space_group": "Cc", "property": "band gap", "method": {"name": "HSE06, without phonons or spin–orbit coupling, but for the values that name the coupling", "program": "dft", "known_error": "In our tests on 150 semiconductors to which it gave 1 to 4 eV, HSE06 missed the measured gap by 0.3 eV on average, and was up to about 1 eV too narrow in ionic ones."}, "values": {"band_gap_eV": 2.43, "gap_type": "direct", "valence_top_at": "Γ", "conduction_bottom_at": "Γ", "least_direct_gap_eV": 2.43, "band_gap_with_spin_orbit_eV": 2.43}, "structure": {"cell": {"a": 22.011, "b": 6.903, "c": 17.126, "beta": 98.38}, "sites": [["Cs", "4a", 0, 0.2048, 0], ["Cs", "4a", 0.1597, 0.2622, 0.7347], ["Ti", "4a", 0.2638, 0.3773, 0.0048], ["Ti", "4a", 0.4158, 0.1554, 0.7478], ["P", "4a", 0.0513, 0.2308, 0.2484], ["P", "4a", 0.1449, 0.364, 0.4936], ["P", "4a", 0.3353, 0.3244, 0.8655], ["P", "4a", 0.3433, 0.1503, 0.1405], ["S", "4a", 0.0172, 0.4919, 0.2792], ["S", "4a", 0.0706, 0.3046, 0.5392], ["S", "4a", 0.0758, 0.0608, 0.3536], ["S", "4a", 0.1182, 0.2435, 0.1851], ["S", "4a", 0.1531, 0.3592, 0.9523], ["S", "4a", 0.1595, 0.1607, 0.4022], ["S", "4a", 0.2302, 0.3241, 0.5584], ["S", "4a", 0.2501, 0.1579, 0.1106], ["S", "4a", 0.2774, 0.1306, 0.9066], ["S", "4a", 0.3171, 0.4208, 0.4181], ["S", "4a", 0.3223, 0.3463, 0.7457], ["S", "4a", 0.3679, 0.3763, 0.0758], ["S", "4a", 0.3718, 0.162, 0.2591], ["S", "4a", 0.381, 0.1026, 0.6082], ["S", "4a", 0.4237, 0.2242, 0.8886], ["S", "4a", 0.4752, 0.4263, 0.7047]], "relaxed_in": "r²SCAN+rVV10", "starting_structure": "a measured one from the Crystallography Open Database"}, "ground_state": {"method": "r²SCAN+rVV10", "program": "dft", "energy_above_hull_meV_per_atom": 0, "band_gap_eV": 1.64, "magnetic_order": "none"}, "notes_on_the_results": {"notes": ["Spin–orbit coupling doesn't change the gap in r²SCAN on this structure, and so is taken not to change HSE06's."]}, "run_times": {"this_property": ["HSE06 single point with band energies (48 atoms, 5 k-points, bands at 5 k-points): 88 s on 32 vCPUs (AMD EPYC).", "r²SCAN single point, 2 runs (48 atoms): 20 s (10 k-points) and 32 s (36 k-points) on 16 vCPUs.", "r²SCAN single point with band energies, 2 runs (48 atoms, 10 k-points): 37 s (bands at 11 k-points) and 49 s (bands at 26 k-points) on 16 vCPUs (AMD EPYC).", "r²SCAN+SOC single point with band energies (48 atoms, 10 k-points, with a search for the band edges over many further k-points): 8.3 min on 16 vCPUs (AMD EPYC).", "Together these used 3.6 vCPU-hours.", "Of these, the runs added for a study of the band edges with spin–orbit coupling (methods run: r²SCAN, r²SCAN+SOC) used 2.8 vCPU-hours.", "A calculation may also rest on runs that weren't added for it."]}}